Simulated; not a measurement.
{"formula": "FeGa2O4", "space_group": "I4_1/amd", "property": "band gap and magnetic moments under pressure", "method": {"name": "r²SCAN+U (U = 2.5 eV on Fe), from cells of slightly less and more volume with the shape and atoms relaxed, at 0 K", "program": "dft", "known_error": "In our tests of r²SCAN on nine mostly stiff crystals without moments, the gap's dE/d ln V was on average 1.0 eV from the measured one and its dE/dP 7 meV per GPa, though a soft crystal's error per GPa can be many times that, and those tests say nothing of a magnet's slopes."}, "notes": ["The remaining notes are on the crystal's structure and ground state.", "In our tests on oxides, the gap in r²SCAN with a U missed measured ones by 0.5 eV on average, and was about as often too wide as too narrow.", "r²SCAN+U can choose the wrong magnetic order, or give one to a crystal that really has none.", "With a U, an order of the d orbitals can distort a crystal far more than it really does."], "caution": "The crystal's structure or ground state is in some doubt; see the notes after the results.", "values": {"gap_slope_with_pressure_meV_per_GPa": 19.5, "gap_slope_with_log_volume_eV": -3.73, "least_direct_gap_slope_with_log_volume_eV": -4.22, "log_moment_slope_with_log_volume": 0.03, "hydrostatic_bulk_modulus_GPa": 192}, "structure": {"origin_choice": 2, "cell": {"a": 5.885, "c": 8.552}, "sites": [["Fe", "4a", 0, 0.75, 0.125], ["Ga", "8d", 0, 0, 0.5], ["O", "16h", 0, 0.0232, 0.2659]], "relaxed_in": "r²SCAN+U (U = 2.5 eV on Fe)", "starting_structure": "a guess, made by putting other elements into another crystal's structure, and relaxing or resizing it with learned potentials"}, "ground_state": {"method": "r²SCAN+U", "program": "dft", "energy_above_hull_meV_per_atom": 0, "band_gap_eV": 1.32, "magnetic_order": "antiferromagnetic"}, "notes_on_the_results": {"notes": ["With 2% less and more volume (steps of 0.02 in ln V), and the shape and atoms relaxed, in the same magnetic order, the pressure changes by +4.00 and −3.67 GPa, which is a bulk modulus of 192 GPa. Each 1% of volume changes a by 0.36% and c by 0.28%.", "The r²SCAN+U gap changes by +76 meV when squeezed and by −73 meV when stretched, so dE/d ln V is −3.73 eV and dE/dP is 19.5 meV per GPa.", "The least direct gap changes by +87 meV when squeezed and by −82 meV when stretched, so its dE/d ln V is −4.22 eV and its dE/dP is 22.0 meV per GPa.", "The integral of the spin density's size, which is 0.57 μB per atom, changes by −0.06% when squeezed and by +0.06% when stretched, so d ln m/d ln V is 0.03.", "The remaining notes are on the crystal's structure and ground state.", "The crystal's relaxation began in space group Fd-3m with 14 atoms in the primitive cell, and didn't keep that symmetry.", "The lowest calculated mixture of competing phases rests on the fitted energy of Fe, with which that metal's compounds are usually off by 0.1 eV for each of its atoms, and seldom by over 0.3. Alloys and other metal-rich compounds of Fe are left out in r²SCAN+U, and one of them might lower the mixture."]}, "run_times": {"this_property": ["r²SCAN+U relaxation in a fixed cell, 5 runs (14 atoms, 245 k-points, spin-polarised): from 10 s (1 step) to 29 s (3 steps) on 16 vCPUs (Intel Xeon), summing to 1.7 min.", "r²SCAN+U single point with band energies, 3 runs (14 atoms, 245 k-points, bands at 37 k-points, spin-polarised): 16 to 18 s each on 16 vCPUs (Intel Xeon), summing to 52 s.", "Together these used 41 vCPU-minutes."]}}